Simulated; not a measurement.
{"formula": "Zn2NiMn3O8", "space_group": "C2/m", "property": "magnetic ordering temperature, exchange couplings and magnons", "method": {"name": "r²SCAN+U (U = 2.4 eV on Ni and 1.7 eV on Mn) fit to collinear orders' energies, with a classical Monte Carlo", "program": "The DFT code and UppASD 6.0.2", "known_error": "On oxides and fluorides with a U it was mostly too low, and came within a quarter of the measured ordering temperature for 7 of 9 in our first test but only 1 of 11 in a second, where it gave 0.1 to 2 times the measured one, and it was far too high for a ferromagnetic iodide."}, "notes": ["The couplings are from the energies of collinear orders, with the relaxed crystal held. 24 runs were made, in cells of up to 28 atoms. The k-meshes have 64 to 125 points.", "In a ferrimagnet the Curie–Weiss temperature describes only the susceptibility far above the transition, and says little about the transition itself.", "The Curie–Weiss temperature is much rougher than an ordering temperature, and can have the wrong sign where couplings compete.", "A coupling's neighbours are the number of such pairs that an atom of its first site has, on average.", "With a U the couplings and magnons may still be too strong. Classical spins order too low, which can hide that in the temperature.", "An element's sites are numbered as they come in the structure.", "The remaining notes are on the crystal's structure and ground state.", "In our tests on oxides, the gap in r²SCAN with a U missed measured ones by 0.5 eV on average, and was about as often too wide as too narrow.", "r²SCAN+U can choose the wrong magnetic order, or give one to a crystal that really has none."], "caution": "Some of these results are doubtful; see the notes after them.", "structure": {"cell": {"a": 10.063, "b": 5.954, "c": 5.962, "beta": 124.95}, "sites": [["Zn", "4i", 0.3748, 0, 0.6017], ["Ni", "2a", 0, 0, 0], ["Mn", "2c", 0, 0, 0.5], ["Mn", "4e", 0.25, 0.25, 0], ["O", "4i", 0.2305, 0, 0.7182], ["O", "4i", 0.2453, 0, 0.1994], ["O", "8j", 0.0128, 0.2247, 0.7458]], "relaxed_in": "r²SCAN+U (U = 2.4 eV on Ni and 1.7 eV on Mn)", "starting_structure": "a guess, made by putting other elements into another crystal's structure, and relaxing or resizing it with learned potentials"}, "values": {"curie_temperature_K": 128, "mean_field_temperature_K": 208, "curie_weiss_temperature_K": 156, "model_keeps_the_order": true, "magnon_bandwidth_meV": 49, "spin_wave_stiffness_meV_Å2": 61, "exchange_stiffness_pJ_per_m": 1.5, "mean_spins_with_what_they_induce_μB": {"Ni": 2.0, "Mn1": 3.0, "Mn2": 4.0}, "chief_couplings": [{"pair": "Ni–Mn2", "distance_Å": 2.92, "neighbours": 4, "spins": "opposed", "J_meV": -2.1}, {"pair": "Mn1–Mn2", "distance_Å": 2.97, "neighbours": 4, "spins": "parallel", "J_meV": 11.0}, {"pair": "Mn1–Mn2", "distance_Å": 5.1, "neighbours": 4, "spins": "parallel", "J_meV": 0.35}, {"pair": "Mn1–Mn2", "distance_Å": 5.15, "neighbours": 4, "spins": "parallel", "J_meV": 0.34}, {"pair": "Mn2–Mn2", "distance_Å": 2.98, "neighbours": 2, "spins": "parallel", "J_meV": 14.1}, {"pair": "Mn2–Mn2", "distance_Å": 5.85, "neighbours": 2, "spins": "parallel", "J_meV": 1.4}, {"pair": "Ni–Mn1", "distance_Å": 2.98, "neighbours": 2, "spins": "opposed", "J_meV": -5.3}, {"pair": "Ni–Mn1", "distance_Å": 5.09, "neighbours": 4, "spins": "opposed", "J_meV": -0.26}, {"pair": "Ni–Ni", "distance_Å": 5.85, "neighbours": 4, "spins": "parallel", "J_meV": -1.3}, {"pair": "Ni–Ni", "distance_Å": 5.95, "neighbours": 4, "spins": "parallel", "J_meV": 1.0}, {"pair": "Mn1–Mn1", "distance_Å": 5.85, "neighbours": 4, "spins": "parallel", "J_meV": -0.49}]}, "ground_state": {"method": "r²SCAN+U", "program": "dft", "energy_above_hull_meV_per_atom": 15, "magnetic_order": "ferrimagnetic"}, "notes_on_the_results": {"notes": ["They are fitted to E = −Σ J e·e over pairs of unit vectors, so a positive J favours parallel spins. There are 16 couplings, out to 5.9 Å, which take in those of longer bonds. Of the couplings, 5 are too small to tell from none, and taken as none. The fit has no separate term for 6 bonds within that reach, the shortest at 5.95 Å, so their couplings are either missing or taken in by others. The fit misses the energies by 0.25 meV per spin, where those energies span 34 meV per spin. With only 7 of the couplings it misses by 0.65, so the others may be standing in for something else, and the results are rough.", "All of one atom's couplings add up to: Ni +18.5, Mn1 +56.3, Mn2 +58.5 meV. In such a sum each counts as positive where it favours this order. In the model, parallel spins lie 9.9 meV per spin above this order, with the structure held.", "In the model this order is stable against every small turn, so no spiral, canting or other order lies lower.", "The magnons are from linear spin-wave theory without anisotropy. Their stiffness is the geometric mean of three principal values that run from 28 to 92 meV Å².", "With the same couplings, quantum spins that all had one S would have mean-field and Curie–Weiss temperatures (S + 1)/S times as large as these classical ones. But the model's moments differ in size, and if the real spins do too, no such factor holds."]}, "run_times": {"this_property": ["r²SCAN+U single point, 4 runs (14 atoms, 5×5×5 k-mesh, spin-polarised): 24 to 27 s each on 4 vCPUs (AMD EPYC), summing to 1.7 min.", "r²SCAN+U single point, 20 runs (spin-polarised): from 12 s (14 atoms, 5×5×5 k-mesh) to 35 s (28 atoms, 64 k-points) on 16 vCPUs (AMD EPYC), summing to 7.8 min.", "UppASD, classical Heisenberg Monte Carlo temperature scan with the model's ground state and spin waves (4 spins and 32 couplings per cell, supercells of some thousands of spins): 21 s on 16 vCPUs (AMD EPYC).", "Together these used 2.3 vCPU-hours."]}}